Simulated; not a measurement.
{"formula": "NbMn2Pt", "space_group": "P4/mmm", "property": "Bader charges", "method": {"name": "r²SCAN, with Bader's analysis of the density", "program": "our DFT code", "known_error": "In our tests on over 100 crystals, our DFT code's and VASP's mean charges of an element differed by 0.01 e in the median, and by about 0.3 e at most, in perchlorates, where our DFT code's match a calculation with all the electrons."}, "notes": ["A Bader charge is not an oxidation state: in a salt it's usually smaller, and in an alloy it also counts how the atoms share the space.", "Our own script averages the atoms' charges, and gives any maximum of the density on a bond between two like atoms of a non-metal or metalloid to those atoms.", "Electrons between the atoms, as in an electride, count as an atom's unless the density has a maximum there.", "The values leave out spin–orbit coupling.", "The remaining notes are on the crystal's structure and ground state.", "r²SCAN can give a metal moments that are too large, or that the real one lacks, and can choose the wrong order.", "r²SCAN's large moments on Mn made several metals' volumes over 5% too large in our tests."], "values": {"mean_charges_e": {"Nb": 0.75, "Mn": 0.39, "Pt": -1.54}, "mean_basin_volumes_Å3": {"Nb": 15.0, "Mn": 11.9, "Pt": 21.3}}, "structure": {"cell": {"a": 4.169, "c": 3.449}, "sites": [["Nb", "1a", 0, 0, 0], ["Mn", "2e", 0, 0.5, 0.5], ["Pt", "1c", 0.5, 0.5, 0]], "relaxed_in": "r²SCAN", "starting_structure": "a calculated one from the Alexandria database"}, "ground_state": {"method": "r²SCAN", "program": "our DFT code", "energy_above_hull_meV_per_atom": 75, "magnetic_order": "ferrimagnetic"}, "run_times": {"this_property": ["Our DFT code, r²SCAN single point with Bader charges (4 atoms, 3,328 k-points, spin-polarised): 85 s on 4 vCPUs (AMD EPYC)."]}}